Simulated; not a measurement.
{"film": "amorphous Ga–Zn oxide (Ga:Zn = 1:2)", "defect": "one added H", "method": "Plane-wave PAW DFT in VASP 6.6.1, with the potentials In_d, Ga_d_GW, Zn, O and H, at 450 eV, in a periodic amorphous cell of about 72 metal atoms, made self-consistent at the one k-point (¼, ¼, ¼). Each run begins with a rough one in PBEsol, which in a charged cell gives a BRMIX warning, as it starts from neutral atoms. Every run is a single point at a structure that r²SCAN relaxed in our DFT code, in a cell that a learned potential had quenched. A defect's structure is a minimum from a search about one site. It needn't be the lowest there, nor its charge the stable one. The cell has one defect for about 100 O, and a uniform background cancels any charge. Its O are matched to the perfect film's by the least movement, which also names any vacant site, and a distance from the defect is from the nearest of that site and its H. r²SCAN and LAK are meta-GGAs, and HSE06 is a screened hybrid. A shift is a core electron's binding energy, as XPS sees it, less its element's mean in the perfect cell. An initial-state shift has no hole, and is that of the depth of r²SCAN's 1s level, for the metals too. A shift with the hole comes from the cost in total energy of taking an electron from one atom's O 1s, In 3d, Ga 2p or Zn 2p shell and out of the cell, while the valence electrons relax, without spin, and the atoms and the other core electrons are held. That cost less the 1s level's depth is set against its mean over eight O, or two atoms of that metal, drawn at random from the perfect cell, and the difference is added to the initial-state shift. A defect's cell is aligned with the perfect one on the levels of the half of the atoms that lie furthest from the defect. The atoms described are any hydroxyl's O, the nearest metal to any H on metal and, where electrons are trapped, the nearby metal or pair of metals whose spheres gain most s electrons in r²SCAN. Beside an H, those must also match the metals that hold the electrons in our DFT code. If that leaves no O or no metal, the most changed one is added, which is that within 4 Å whose 1s level the defect moves most, up or down. In, Ga and Zn count as bonded to O within 2.65, 2.35 and 2.5 Å, and to H within 2.45, 2.2 and 2.25, and H to O within 1.3.", "film's_making": "The film is modelled by 7 cubic, periodic and stoichiometric cells of 156 atoms, with no surface and no hydrogen of their own. A learned potential cooled each from a melt, at 30 K/ps from 1,900 to 700 K, at no pressure. Most compositions were cooled more slowly, but those like this one then tend to crystallise. 1 more of this film's cells was dropped for beginning to crystallise. r²SCAN relaxed the cells to zero pressure, though a cube keeps a shear stress of about 1 GPa, and aged them: it put a vacancy (neutral, and +2) or a proton at each O, or a hydride beside each metal atom, relaxed, undid that and relaxed again, and kept any form that was over 0.04 eV lower with no O–O or metal–metal bond. A wider search can still find lower ones. A sputtered or ALD film isn't made so, and its structure may differ.", "known_errors": "An initial-state shift can have the wrong sign beside a defect: in our first 450 or so defects, r²SCAN's hole added 0.4 to 1.0 eV at a hydroxyl, and took 0.3 to 1.0 eV from a metal with trapped electrons, 0.2 ± 0.1 from a hydride's metal and 0.1 ± 0.2 from an O beside a vacancy. Beside a charged defect that was alone, with no free carriers, the shifts would be roughly 0.2 eV higher for each positive charge and lower for each negative one, which can be 100% of them, and that isn't added. The few drawn atoms leave the zero of the shifts with a hole unsure by about 0.04 eV, or 8% of a shift of 0.5 eV. In five defects' cells, a cutoff of 600 eV or four k-points moved r²SCAN's shifts by at most 0.01 eV, or 2% of their mean size. Between gases, such shifts were within about 5% of those of PySCF with all electrons, though each metal had only two or three gases. No larger cell was tried, and no second code has repeated a film.", "lab_check": "Against hydroxyls' measured O 1s shifts in eight crystalline hydroxides and oxyhydroxides, r²SCAN's were 14% (0.16 eV) off on average, mostly too small, which passes our bar of 25%. LAK's and HSE06's were 12% off. In amorphous InGaZnO₄, ZnGa₂O₄ and ZnAl₂O₄, seven separations of O 1s from a metal's line, less the same in that metal's own oxide, were 92% (0.23 eV) off in r²SCAN, which misses that bar, though the sources themselves scatter by 0.1 to 0.3 eV. The shifts of metal–metal bonds in GaSe and InSe had the right sign and were 33% too small, but are too few for a test. No shift at a vacancy or a hydride was checked.", "series": "XPS shifts: added H atoms in amorphous Ga–Zn oxide (Ga:Zn = 1:2)", "cell": {"name": "cell 7, site 122, from a search of the whole cell", "atoms_with_no_defect": "Ga24 Zn48 O84", "side_Å": 12.62, "film's_density_g/cm³": 5.14}, "charge": "−1", "hydrogen_is": "a hydroxyl", "atoms_within_4_Å_of_the_defect_or_described_below,_by_their_numbers_in_this_cell,_xyz_in_Å": "H 156: 0.00 0.00 0.00; O 148: 0.76 0.17 -0.57; Zn 40: -0.40 0.60 -2.38; O 87: -1.73 1.28 1.30; Zn 32: 2.30 -1.12 -0.19; O 142: -1.91 -1.52 1.08; Ga 15: 1.38 2.26 -0.38; Zn 59: -0.17 1.21 2.40; Ga 18: -0.28 -2.07 1.74; Zn 65: -2.15 1.79 -0.46; O 151: 1.11 -2.53 0.66; O 93: -2.24 0.38 -1.75; O 141: 1.08 2.34 1.46; O 95: -0.05 2.49 -1.63; O 122: 0.45 -0.80 2.96; Ga 20: -2.91 -0.04 1.70; O 150: 3.08 1.53 -0.85; O 90: 3.31 -0.32 1.44; Zn 68: -3.28 -1.15 -1.06; O 96: 0.83 -0.13 -3.66; Ga 8: -3.37 -2.76 -3.11", "about_this_form": ["Unlike most, this form came from a search of the whole cell, and its H lies within 3.5 Å of the site.", "Its H is bonded as at charge +1, and metals nearby trap the two further electrons. Except in Ga-rich films with no In, such forms nearly always lie over their site's form at +1 in HSE06, even with the Fermi level at the conduction edge.", "The film doesn't go back once this defect is undone, so its changes include a lasting rearrangement."], "atoms": [{"line": "O 1s of atom 148", "is": "a hydroxyl's O", "neighbours_(and_how_many_O_each_metal_has)": "Zn at 2.05 Å (4 O), Ga at 2.19 Å (5 O), Zn at 2.19 Å (5 O); H at 0.968 Å", "from_the_defect_Å": 0.97, "in_the_perfect_film": "Ga at 1.87 Å (4 O), Zn at 2.01 Å (4 O), Zn at 2.06 Å (4 O)", "moved_from_there_Å": 0.41, "initial-state_shift_in_r²SCAN_eV": 0.67, "of_which_the_change_from_the_perfect_film_eV": 0.8, "shift_with_the_hole_eV": {"r²SCAN": 1.34, "LAK": 1.5, "HSE06": 1.36}}, {"line": "Ga 2p of atom 8", "is": "a metal with a share of the trapped electrons", "neighbours": "O at 1.90, 1.91 and 1.93 Å; nearest metal Zn at 2.60 Å", "from_the_defect_Å": 5.35, "in_the_perfect_film": "O at 1.80, 1.84, 1.85 and 1.85 Å; nearest metal Ga at 3.09 Å", "moved_from_there_Å": 0.34, "s_electrons_gained_in_r²SCAN": 0.1, "initial-state_shift_in_r²SCAN_eV": 0.02, "of_which_the_change_from_the_perfect_film_eV": 0.15, "shift_with_the_hole_eV": {"r²SCAN": -0.51, "LAK": -0.5, "HSE06": -0.57}}], "other_atoms_within_4_Å": {"columns": "the atom (and its neighbours), its distance from the defect in Å, its initial-state shift in r²SCAN, and the change in that from the perfect film, in eV", "rows": ["Zn 40 (5 O, was 4 O) 2.49 0.08 0.04", "O 87 (GaZn2) 2.51 -0.36 -0.23", "Zn 32 (4 O) 2.57 0.30 0.26", "O 142 (Ga2Zn, was Ga2Zn2) 2.67 0.33 -0.90", "Ga 15 (5 O, was 4 O) 2.68 0.10 -0.07", "Zn 59 (4 O) 2.70 -0.11 0.05", "Ga 18 (4 O) 2.72 0.35 -0.10", "Zn 65 (3 O, was 4 O) 2.84 0.24 0.22", "O 151 (Ga2Zn) 2.84 0.33 0.47", "O 93 (Zn4) 2.87 -0.03 0.29", "O 141 (GaZn2) 2.96 -0.16 -0.14", "O 95 (Ga2Zn, was Ga2Zn2) 2.97 0.26 -0.07", "O 122 (Ga2Zn2) 3.10 0.42 -0.09", "Ga 20 (4 O) 3.37 0.19 -0.38", "O 150 (Ga2Zn) 3.54 -0.06 -0.33", "O 90 (GaZn3) 3.63 0.49 0.06", "Zn 68 (3 O, was 4 O) 3.63 0.70 0.41", "O 96 (GaZn3) 3.75 0.14 -0.16"]}, "initial-state_shifts_in_r²SCAN_of_the_cell's_83_O_other_than_a_hydroxyl's": {"mean_change_from_the_perfect_film_of_the_10_within_4_Å_eV": -0.11, "greatest_eV": {"here": 0.73, "at_the_same_sites_in_the_perfect_film": 1.23}, "number_over_+0.8_eV": {"here": 0, "at_the_same_sites_in_the_perfect_film": 1}}, "rough_addition_to_the_shifts_beside_the_defect_if_it_were_alone,_with_no_background_or_free_carriers,_as_a_point_charge_in_the_film's_calculated_static_permittivity_eV": -0.26, "mean_seconds_for_one_hole_on_16_vCPUs,_with_the_last_two_starting_from_r²SCAN's_orbitals": {"the start in PBEsol": 234, "r²SCAN": 273, "LAK": 277, "HSE06": 2008}, "run_times": ["r²SCAN ground state, with core levels and field gradients, in VASP, 2 runs (156 to 157 atoms): 470 to 556 s each on 16 vCPUs (AMD EPYC).", "single points with a core hole in r²SCAN, then LAK, then HSE06, in VASP, 2 runs (157 atoms): 2,576 to 3,009 s each on 16 vCPUs (AMD EPYC, Intel Xeon).", "LAK ground state, with core levels and field gradients, in VASP (157 atoms): 544 s on 16 vCPUs (AMD EPYC).", "HSE06 ground state, with core levels and field gradients, in VASP (157 atoms): 2,767 s on 16 vCPUs (AMD EPYC)."]}